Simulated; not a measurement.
{"compound": "Mn2(C8H6)(CO)6", "formula": "C14H6Mn2O6", "g_per_mol": 380.1, "ligands_with_charges_guessed_from_their_bond_lengths": {"C8H6": "C1=CC2=CC=CC2=C1, bound by 8 C to 2 metal atoms", "CO": "[C-]#[O+], bound by 1 C"}, "crystal": "The start is a measured structure (at 150 K, Simon C. Jones et al., 2002, doi:10.1021/ja027705g; COD 4115180). As it's used here, it's in P-1 and is made of molecules, with 1 C14H6Mn2O6 in a primitive cell.", "method": "Plane-wave PAW DFT in VASP 6.6.1, at 520 eV, without spin–orbit coupling. rev-vdW-DF2 relaxed the crystal, with its cell and in its starting symmetry unless a mode at Γ proved clearly unstable, and the free molecule. r²SCAN-D4, r²SCAN+rVV10 and, in all but the dearest crystals, PBE0-D4 are single points on those structures. The compound is taken to stay this crystal and to evaporate whole: melting, other crystal forms, the loss of a ligand and decomposition weren't calculated, so a value doesn't show that it can be sublimed. Each molecule is in a cube that keeps it over 9 Å from its images, with a dipole correction. The crystal's k-mesh is 3×3×2 for its energies, in a primitive cell of 6.7×6.9×8.2 Å. PBE0's exact exchange is cut off at 7 Å in both phases. No larger or smaller molecule was tried in the vapour. Every method shares rev-vdW-DF2's harmonic vibrations. The crystal has no thermal expansion or disorder, which overstates the entropy of sublimation and the pressure. The gas is ideal, with one conformer and any mirror image. Above its melting point the real pressure is the liquid's, which is lower. The vibrations come from finite differences, of 0.007 Å in the gas and 0.007 Å in the crystal, in a cell of 112 atoms at one k-point, with Phonopy and no dipole–dipole correction. Imaginary modes count as real, and none as under 8 cm⁻¹. By our own approximation, each group that can turn has a weak further spring, so that its entropy tends to a free rotor's and doesn't grow without limit.", "known_errors": ["In a check against measurements, rev-vdW-DF2 met our marks for enthalpies and temperatures, but missed our mark for changes between like compounds. They're mostly halides, carbonyls, cyclopentadienyls and β-diketonates, with no amide or alkoxide. Some vibrations, single points and gases' shapes were redone after its first scores.", "On 69 measured crystals the enthalpy's mean error was 13% in rev-vdW-DF2, 13% in r²SCAN-D4, 19% in r²SCAN+rVV10 and 11% in PBE0-D4, with biases of +8%, +3%, +17% and +3%. Part of that is the measurements', as two of one compound differ by 13% on average, in the 39 that have several. In rev-vdW-DF2 the change between 92 like pairs was off by 14 kJ/mol (81% of its mean size), with the right sign in 40 of the 53 changes of 10 kJ/mol or more.", "On 29, the kelvins at which a measured pressure is reached were off by 8%, 12%, 8% and 12%, in that order of methods, and the pressures by a mean 1.0, 1.6, 1.0 and 1.7 powers of ten. For the 16 metal-organics, hypothetical packings included, log10 of the calculated pressure over the measured one averaged +1.2, +1.9, +0.1 and +2.4, and 9 M(acac)3's entropies of sublimation were 12 to 20% too high, which r²SCAN+rVV10's high enthalpies offset.", "Hypothetical packings were off by 24% in 25 enthalpies and 15% in 6 temperatures, in rev-vdW-DF2. The worst temperature, ZrBr4's, was off by -44%.", "A second DFT program, our DFT code, repeated 44 early crystals' static energies on the same structures. It differed by a mean 1.5% in r²SCAN+rVV10, but was always lower in rev-vdW-DF2: by 4 to 7% for compounds with carbon, and by up to 18% for halides.", "In small crystals, 680 eV (six tested) or finer grids (five) moved the static energies by 0.6% at most. Another 3 Å on the least vacuum and the mesh's least repeat (eleven) moved them by up to 0.3%, or 2% in SbI3. A larger cell for the vibrations moved six crystals' entropies by up to 1.6%, and their lowest optical modes by up to 7%, but in 39 whose first cell had forces of over 0.04 eV/Å it moved the entropy by up to 6%, and in 17 of those a low mode by 10 to 58%. ", "For a random 30 early molecules of over 35 atoms, a longer search of the gas's shapes, from another seed, gained at most 0.6 kJ/mol (0.3% of the static energy). "], "spin": {"net_unpaired_electrons": "0", "about": "No other spin of the crystal's own molecule was calculated."}, "sublimation": [{"change": "Mn2(C8H6)(CO)6, crystal → Mn2(C8H6)(CO)6, gas", "static_energy_kJ_per_mol": {"rev-vdW-DF2": 124.7, "r²SCAN-D4": 118.3, "r²SCAN+rVV10": 135.5, "PBE0-D4": 110.4, "range": "25.1 kJ/mol, 21% of their mean size"}, "enthalpy_at_298_K_kJ_per_mol": {"rev-vdW-DF2": 118.8, "r²SCAN-D4": 112.4, "r²SCAN+rVV10": 129.6, "PBE0-D4": 104.5, "range": "25.1 kJ/mol, 22% of their mean size"}, "entropy_at_298_K_and_1_bar_J_per_mol_K": 242, "zero_point_change_kJ_per_mol": -5.0}], "vapour_pressure_over_the_crystal": {"°C": [25, 75, 125, 175], "log10_Pa": {"r²SCAN-D4": [0.8, 2.9, 4.5], "r²SCAN+rVV10": [-5.1, -1.8, 0.6, 2.5], "PBE0-D4": [-0.6, 3.9, 5.4]}, "K_at_which_it_is_133_Pa_(1_Torr)": {"rev-vdW-DF2": 400, "r²SCAN-D4": 378, "r²SCAN+rVV10": 437, "PBE0-D4": 352, "range": "85 K, 22% of their mean size"}}, "parts_of_the_first_static_energy_kJ_per_mol": {"parting_the_rigid_molecules_in_rev-vdW-DF2": 130.2, "their_relaxing_in_the_gas_in_rev-vdW-DF2": -5.6, "the_D4_term_of_r²SCAN-D4": 67.2, "the_D4_term_of_PBE0-D4": 115.0}, "in_rev-vdW-DF2": {"mean_bonds_Å": {"measured": {"Mn–C": 2.03}, "relaxed_crystal": {"Mn–C": 2.023}, "gas": {"Mn–C": 2.021}}, "crystal": {"density_g_per_cm3": 1.901, "short_contacts_between_molecules_Å": {"O···H": 2.47, "O···C": 3.09, "C···H": 2.99, "Mn···O": 4.21}, "lowest_optical_modes_at_Γ_cm-1": "57 63 68 77 82 85 90 96 109 111 124 126", "space_group": "P-1", "hall_symbol": "-P 1", "cell_Å_and_degrees": [6.698, 6.915, 8.225, 74.164, 77.677, 65.768], "fractional_sites": "Mn 0.1698 0.8660 0.7170; O 0.2388 0.5736 0.0512; O 0.6163 0.6128 0.5744; O 0.2943 0.1759 0.8195; C 0.2126 0.6918 0.9181; C 0.4418 0.7138 0.6334; C 0.2467 0.0548 0.7753; C 0.8504 0.8612 0.7422; C 0.9909 0.7401 0.6172; C 0.8353 0.0809 0.6931; C 0.0488 0.8928 0.4765; H 0.7739 0.7924 0.8617; H 0.0341 0.5689 0.6242; H 0.7407 0.2081 0.7639"}, "gas": {"Mn2(C8H6)(CO)6": {"search": "The learned potential OrbMol-v2 relaxed 40 shaken starts, with any groups turned, and no other isomer tried. DFT relaxed the shape that it has in the crystal's start, and the potential's lowest. They ended within 0.3 kJ/mol. One ring was then turned halfway to its next atom and it was relaxed again, which lowered it by 0.6 kJ/mol.", "ligand_atoms_at_bonding_distance": "Mn has 8 C (×2)", "dipole_D": 0.0, "symmetry_within_0.3_Å": {"symmetry_number": 2}, "lowest_modes_cm-1": "19 39 51 55 73 81 82 83 86 98 106 115", "structure_Å": "Mn -1.281 -1.132 1.220; Mn 1.281 1.132 -1.220; O -1.831 -3.283 3.143; O -2.849 0.815 2.795; O -3.540 -1.953 -0.498; O 1.831 3.283 -3.143; O 2.849 -0.815 -2.795; O 3.540 1.953 0.498; C -1.630 -2.424 2.379; C -2.246 0.034 2.174; C -2.662 -1.629 0.196; C 1.630 2.424 -2.379; C 2.246 -0.034 -2.174; C 2.662 1.629 -0.196; C 0.767 -1.645 1.221; C -0.767 1.645 -1.221; C 0.624 -0.295 1.674; C 0.251 -1.791 -0.105; C -0.251 1.791 0.105; C -0.624 0.295 -1.674; C 0.117 0.468 0.557; C -0.117 -0.468 -0.557; H 1.169 -2.459 1.821; H -1.169 2.459 -1.821; H 0.933 0.093 2.641; H 0.234 -2.706 -0.689; H -0.234 2.706 0.689; H -0.933 -0.093 -2.641"}}}, "run_times": ["r²SCAN single point on a molecule, to choose its spin, in VASP (28 atoms): 122 s on 16 vCPUs (AMD EPYC).", "rev-vdW-DF2 relaxation of a crystal and its cell in VASP (28 atoms): 715 s on 16 vCPUs (Intel Xeon).", "rev-vdW-DF2 force constants of a crystal by finite differences in VASP (112 atoms): 5,863 s on 16 vCPUs (AMD EPYC).", "phonons and free energies from the force constants, in Phonopy (28 atoms): 2 s on 4 vCPUs (Intel Xeon).", "single points on a crystal, up to r²SCAN+rVV10, in VASP (28 atoms): 234 s on 16 vCPUs (AMD EPYC).", "single points on a crystal, up to PBE0, in VASP (28 atoms): 3,979 s on 16 vCPUs (AMD EPYC).", "rev-vdW-DF2 single point on a molecule in its crystal's shape, in VASP (28 atoms): 126 s on 16 vCPUs (AMD EPYC).", "a search of a molecule's shapes, with the learned potential OrbMol-v2 (28 atoms): 103 s on 8 vCPUs (Intel Xeon).", "rev-vdW-DF2 relaxation of a molecule in VASP, 3 runs (28 atoms): 2,378 to 3,420 s each on 16 vCPUs (AMD EPYC, Intel Xeon).", "rev-vdW-DF2 force constants of a molecule by finite differences in VASP, 2 runs (28 atoms): 1,500 to 1,568 s each on 16 vCPUs (AMD EPYC).", "single points on a molecule, up to r²SCAN+rVV10, in VASP (28 atoms): 536 s on 16 vCPUs (Intel Xeon).", "single points on a molecule, up to PBE0, in VASP (28 atoms): 415 s on 16 vCPUs (Intel Xeon)."]}